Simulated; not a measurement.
{"formula": "LaAlF6", "space_group": "R-3m", "property": "relaxed structure and formation energy", "method": {"name": "r²SCAN", "program": "dft", "known_error": "On oxides and halides in our tests, it missed measured formation enthalpies by 0.07 eV per atom and volumes by 1% on average. Its competing phases and elements may have used any of our builds. Put on one zero, their energies agreed within 0.13 meV per atom in nine of ten, but about one magnetic run in fifty ended in another state."}, "notes": ["A learned potential took the relaxation's first steps, and DFT finished it. No distortion of lower symmetry was looked for, except any that an order of spins or orbitals brings, so the crystal may be unstable against one.", "The hull is built from a list of measured and predicted phases of these elements, in the same method. Most of those were relaxed by a learned potential and then loosely by DFT, which in a few left the potential's cell as it was.", "The formation energy is relative to double hcp La, fcc Al and F₂ molecules.", "Our list of phases has no other structure of this formula, so none was compared.", "The gap of a halide in r²SCAN is typically 25 to 35% too narrow, by our tests."], "structure": {"cell": {"a": 6.92, "c": 6.666}, "sites": [["La", "3a", 0, 0, 0], ["Al", "3b", 0, 0, 0.5], ["F", "18h", 0.1183, 0.8817, 0.6652]], "relaxed_in": "r²SCAN", "before_relaxation": {"source": "a calculated one from the Alexandria database", "space_group": "R-3m", "cell": {"a": 6.989, "c": 6.728}, "sites": [["La", "3a", 0, 0, 0], ["Al", "3b", 0, 0, 0.5], ["F", "18h", 0.1183, 0.8817, 0.6662]]}}, "values": {"formation_energy_eV_per_atom": -4.147, "energy_above_hull_meV_per_atom": 42, "cohesive_energy_eV_per_atom": 5.75, "band_gap_eV": 5.82, "gap_is_direct": false, "least_direct_gap_eV": 5.87, "density_g_per_cm3": 5.04, "volume_Å3_per_atom": 11.52, "magnetic_order": "none", "dimensions_of_bonding": 3, "is_polar": false, "nearest_neighbours_Å": {"Al–F": 1.8, "La–F": 2.58}, "neighbours": {"La": "12 F (6 at 2.58 and 6 at 2.64 Å)", "Al": "6 F at 1.80 Å [AlF₆ octahedron, angles 86 to 94°]", "F": "1 Al at 1.80 Å and 2 La at 2.58 and 2.64 Å"}, "shortest_distances_of_other_pairs_Å": {"La–Al": 3.33}, "lowest_mixture_of_other_formulas": [{"formula": "AlF3", "space_group": "R-3c", "share_of_atoms": 0.5, "formation_energy_eV_per_atom": -3.87, "structure_is_from": "the Materials Project"}, {"formula": "LaF3", "space_group": "P-3c1", "share_of_atoms": 0.5, "formation_energy_eV_per_atom": -4.508, "structure_is_from": "the Materials Project"}], "energy_above_that_mixture_meV_per_atom": 42}, "notes_on_the_results": {"notes": ["Through its 12 F, La shares faces with 2 Al, edges with 6 La, and corners with 6 Al. Through its 6 F, Al shares faces with 2 La, and corners with 6 La.", "No moments survive from a start with parallel spins.", "The band gap is indirect, from Γ to the zone-boundary point k = (0, 1, 0.5). The least direct gap lies at Γ. Here k is in the reciprocal axes of the conventional cell."]}, "run_times": {"relaxation_and_ground_state": ["The learned potential PET-MAD, first guess at the structure, which DFT may not use (8 atoms): 11 s on 4 vCPUs (Intel Xeon).", "r²SCAN single point, 2 runs (8 atoms): 6 s (5×5×5 k-mesh, spin-polarised) and 8 s (8×8×8 k-mesh) on 4 vCPUs (AMD EPYC).", "r²SCAN relaxation (8 atoms, 5×5×5 k-mesh, 4 steps): 7 s on 4 vCPUs (AMD EPYC).", "r²SCAN single point with band energies, 2 runs (8 atoms, 5×5×5 k-mesh): 5 s (bands at 13 k-points) and 7 s (bands at 82 k-points) on 4 vCPUs (AMD EPYC).", "Together these used 2.9 vCPU-minutes."]}}